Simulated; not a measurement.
{"formula": "Rb2HgCdF6", "space_group": "Fm-3m", "property": "band gap", "method": {"name": "HSE06, without phonons or spin–orbit coupling, but for the values that name the coupling", "program": "dft", "known_error": "In our tests on 31 oxides and halides of Zn, Cd, Ga, In, Ge, Sn or Sb, HSE06's gap was nearly always narrower than the measured one, by 0.55 eV on average."}, "notes": ["The change that spin–orbit coupling makes to the gap is from HSE06 made self-consistent with it."], "values": {"band_gap_eV": 3.6, "gap_type": "direct", "valence_top_at": "Γ", "conduction_bottom_at": "Γ", "least_direct_gap_eV": 3.6, "band_gap_with_spin_orbit_eV": 3.52, "least_direct_gap_with_spin_orbit_eV": 3.52}, "structure": {"cell": {"a": 8.956}, "sites": [["Rb", "8c", 0.25, 0.25, 0.25], ["Hg", "4a", 0, 0, 0], ["Cd", "4b", 0.5, 0.5, 0.5], ["F", "24e", 0.2543, 0, 0]], "relaxed_in": "r²SCAN", "starting_structure": "a calculated one from the Alexandria database"}, "ground_state": {"method": "r²SCAN", "program": "dft", "energy_above_hull_meV_per_atom": 7, "band_gap_eV": 2.34, "band_gap_with_spin_orbit_eV": 2.26, "magnetic_order": "none"}, "notes_on_the_results": {"notes": ["The valence bands are as high at X, to within 0.01 eV."]}, "run_times": {"this_property": ["HSE06 single point (10 atoms, 4×4×4 k-mesh): 9 s on 16 vCPUs (Intel Xeon).", "HSE06 single point with band energies (10 atoms, 3×3×3 k-mesh, bands at 1 k-point): 5 s on 16 vCPUs (Intel Xeon).", "HSE06+SOC single point with band energies (10 atoms, 3×3×3 k-mesh, bands at 1 k-point): 25 s on 16 vCPUs (Intel Xeon).", "Together these used 10 vCPU-minutes."]}}